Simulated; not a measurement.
{"formula": "SrMn3I8", "space_group": "R-3m", "property": "electric field gradients and quadrupole couplings", "method": {"name": "r²SCAN+U+rVV10 (U = 1.7 eV on Mn)", "program": "dft", "known_error": "In our tests on 74 crystals, none a known magnet or with a U, 83 quadrupole couplings lay typically 10% from the measured ones, but small ones can be far off, and in four salts with nearly degenerate d orbitals Fe's Mössbauer splittings were mostly 1.6 to 3 times too large."}, "notes": ["The gradients are for atoms at rest. Vzz is the tensor's principal value of largest size. A coupling is the size of eQVzz/h, for the isotope's tabulated quadrupole moment Q (Stone, IAEA, INDC(NDS)-0833, 2021). A site's number counts its element's sites in the structure's order.", "Spin–orbit coupling is left out, which can move the gradients at and beside I. In our tests it moved some heavy elements' by next to nothing, and Bi's in Bi₂Se₃ by over half.", "The gradients are those of the magnetic state, whose order, uneven filling of the orbitals or slight distortion can give a site a gradient or an asymmetry that the structure's symmetry forbids. Where it makes a site's atoms differ, the largest is given. An NQR line leaves out the hyperfine field of that order, which would split it.", "The remaining notes are on the crystal's structure and ground state.", "In our tests on five chlorides and bromides, the gap in r²SCAN with a U was up to 1.5 eV too narrow.", "With spin–orbit coupling a gap in r²SCAN+U+rVV10 is usually too narrow, so it needn't be nearer the real one than the gap without.", "r²SCAN+U+rVV10 can choose the wrong magnetic order, or give one to a crystal that really has none."], "caution": "The crystal's structure or ground state is in some doubt; see the notes after the results.", "values": {"sites": {"Sr": {"Vzz_1e21_V_per_m2": 0.96, "asymmetry": 0.0, "isotope": "87Sr", "quadrupole_coupling_size_MHz": 7.11, "highest_NQR_line_MHz": 1.18}, "Mn": {"Vzz_1e21_V_per_m2": -0.84, "asymmetry": 0.57, "isotope": "55Mn", "quadrupole_coupling_size_MHz": 6.66, "highest_NQR_line_MHz": 1.89}, "I1": {"Vzz_1e21_V_per_m2": -9.68, "asymmetry": 0.0, "Vzz_axis": "along c", "isotope": "127I", "quadrupole_coupling_size_MHz": 161, "highest_NQR_line_MHz": 48.3}, "I2": {"Vzz_1e21_V_per_m2": -15.5, "asymmetry": 0.66, "Vzz_axis": "towards a neighbouring Sr", "isotope": "127I", "quadrupole_coupling_size_MHz": 257, "highest_NQR_line_MHz": 72.0}}}, "structure": {"cell": {"a": 8.597, "c": 20.758}, "sites": [["Sr", "3a", 0, 0, 0], ["Mn", "9e", 0.5, 0, 0], ["I", "6c", 0, 0, 0.2542], ["I", "18h", 0.1538, 0.8462, 0.5837]], "relaxed_in": "r²SCAN+U+rVV10 (U = 1.7 eV on Mn)", "starting_structure": "a calculated one from the Alexandria database"}, "ground_state": {"method": "r²SCAN+U+rVV10", "program": "dft", "energy_above_hull_meV_per_atom": 37, "magnetic_order": "antiferromagnetic"}, "notes_on_the_results": {"notes": ["By Löwdin's projections, I1's p orbital along the axis of Vzz holds 1.87 electrons, and the two across it 1.83 each on average; I2's p orbital along the axis of Vzz holds 1.85 electrons, and the two across it 1.80 each on average. These counts move charge from anions to cations, so they compare only between sites with like neighbours, and to about 0.03 electron. In our tests an imbalance of under 0.2 electron followed the gradient poorly.", "The remaining notes are on the crystal's structure and ground state.", "The crystal's relaxation began in space group C2/m with 12 atoms in the primitive cell, and ended within 0.03 Å of the higher symmetry of space group R-3m.", "The ground state's band edges weren't searched for again with spin–orbit coupling, so its gap with that may be too wide."]}, "run_times": {"this_property": ["r²SCAN+U+rVV10 single point with electric field gradients (24 atoms, 63 k-points, spin-polarised): 2.3 min on 16 vCPUs (Intel Xeon).", "r²SCAN+U+rVV10 single point (24 atoms, 63 k-points, spin-polarised): 2.6 min on 16 vCPUs (Intel Xeon).", "Together these used 78 vCPU-minutes."]}}